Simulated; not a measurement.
{"formula": "Ba3ZrTi2O9", "space_group": "P-3m1", "property": "elastic stiffness", "method": {"name": "r²SCAN, from the stresses under strains of about 1% with the atoms relaxed, at 0 K", "program": "dft", "known_error": "In our tests of r²SCAN on semiconductors and insulators without moments, the bulk modulus was typically 6% from the measured one (167 crystals), and the shear modulus 4%, mostly too high (57)."}, "notes": ["The constants are the independent ones, in Voigt's notation, with x along a and y in the plane of a and b.", "The first three moduli are a polycrystal's, as Hill's means of Reuss's and Voigt's bounds, and they give the sound speeds and the Debye temperature. The hydrostatic bulk modulus is a single crystal's, in the limit of zero pressure. The minimum conductivity is Cahill's estimate of what vibrations alone would carry in the same solid fully disordered, at high temperature, and isn't the crystal's.", "An elastically stable crystal can still have unstable vibrations.", "The remaining notes are on the crystal's structure and ground state.", "The gap in r²SCAN is typically 20 to 30% too narrow, by our tests."], "structure": {"cell": {"a": 5.742, "c": 7.042}, "sites": [["Ba", "1a", 0, 0, 0], ["Ba", "2d", "1/3", "2/3", 0.3275], ["Zr", "1b", 0, 0, 0.5], ["Ti", "2d", "1/3", "2/3", 0.8375], ["O", "3e", 0.5, 0, 0], ["O", "6i", 0.1719, 0.8281, 0.674]], "relaxed_in": "r²SCAN", "starting_structure": "a calculated one from the Alexandria database"}, "values": {"bulk_modulus_GPa": 174, "shear_modulus_GPa": 111, "young_modulus_GPa": 274, "poisson_ratio": 0.24, "elastically_stable": true, "elastic_constants_GPa": {"C11": 325, "C12": 101, "C13": 97.0, "C33": 325, "C44": 109, "C14": 5.3}, "density_g_per_cm3": 6.14, "hydrostatic_bulk_modulus_GPa": 174, "bulk_modulus_bounds_GPa": [174, 174], "shear_modulus_bounds_GPa": [111, 111], "universal_anisotropy_index": 0.01, "bulk_over_shear_modulus": 1.57, "young_moduli_along_x_y_z_GPa": [278, 278, 281], "linear_compressibilities_along_x_y_z_per_TPa": [1.91, 1.91, 1.94], "longitudinal_sound_speed_km_per_s": 7.24, "transverse_sound_speed_km_per_s": 4.25, "mean_sound_speed_km_per_s": 4.71, "debye_temperature_K": 591, "minimum_lattice_thermal_conductivity_W_per_m_K": 1.6}, "ground_state": {"method": "r²SCAN", "program": "dft", "energy_above_hull_meV_per_atom": 6, "magnetic_order": "none"}, "run_times": {"this_property": ["r²SCAN relaxation in a fixed cell for the elastic constants, 4 runs (15 atoms, 100 k-points): from 12 s (5 steps) to 13 s (4 steps) on 16 vCPUs (AMD EPYC), summing to 51 s."]}}